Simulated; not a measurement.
{"formula": "Cs2HfF6", "space_group": "P-3m1", "property": "relaxed structure and ground state", "method": {"name": "PBE+D3", "program": "dft", "in_general": "The crystal is relaxed with density functional theory in a plane-wave PAW code, using PBE+D3, with spin. That is PBE, a GGA functional, with the D3(BJ) correction for dispersion forces. DFT starts from a learned potential's guess (PET-MAD or PET-OMat) where that lies near the starting structure, and from the starting structure too where the guess goes far. A few collinear magnetic orders are tried wherever a moment survives, and the relaxation keeps the starting symmetry unless such an order lowers it. All this is at 0 K, for perfectly ordered crystals, without zero-point energy, spin–orbit coupling or a Hubbard U."}, "values": {"volume_Å3_per_atom": 20.17, "density_g_per_cm3": 5.11, "formation_energy_eV_per_atom": -3.479, "band_gap_eV": 7.35, "least_direct_gap_eV": 7.36, "magnetic_order": "none"}, "structure": {"cell": {"a": 6.434, "c": 5.063}, "sites": [["Cs", "2d", "1/3", "2/3", 0.3063], ["Hf", "1a", 0, 0, 0], ["F", "6i", 0.1512, 0.8488, 0.7794]], "relaxed_in": "PBE+D3", "starting_structure": "a measured one from the Crystallography Open Database", "before_relaxation": {"space_group": "P-3m1", "cell": {"a": 6.39, "c": 5}, "sites": [["Cs", "2d", "1/3", "2/3", 0.308], ["Hf", "1a", 0, 0, 0], ["F", "6i", 0.16, 0.84, 0.802]]}}, "measured": ["Measured at an unlisted temperature: a = 6.390 Å and c = 5.000 Å (Bode and Teufer, Zeitschrift für anorganische und allgemeine Chemie 283, 18, 1956; COD 1534289). The relaxed volume is 2.7% larger. In the measured cell, the relaxed fractional coordinates put every atom within 0.15 Å of its measured place."], "notes_on_the_results": {"notes": ["Relaxed Cs₂HfF₆: space group P-3m1, 9 atoms in the primitive cell, 20.17 Å³ per atom, 5.11 g/cm³", "Neighbours: Cs has 12 F (3 at 3.14, 6 at 3.25 and 3 at 3.35 Å) [CsF₁₂ anticuboctahedron]. Hf has 6 F at 2.02 Å [HfF₆ octahedron]. F has 1 Hf at 2.02 Å and 4 Cs (1 at 3.14, 2 at 3.25 and 1 at 3.35 Å).", "DFT ends in this structure both from the starting structure and from a learned potential's guess.", "Formation energy: −3.479 eV per atom, from bcc Cs (space group Im-3m), hcp Hf (space group P6_3/mmc) and F₂ molecules.", "Magnetism: no moments survive from a start with parallel spins.", "Band gap (PBE+D3): 7.35 eV, indirect, from a point near k = (0.03, 0.03, 0.25) to Γ. The least direct gap is 7.36 eV, at Γ. Here k is in the reciprocal axes of the conventional cell."]}, "run_times": {"this_calculation": ["PBE+D3 single point, 3 runs (9 atoms): from 3 s to 4 s (both of those: 60 k-points, spin-polarised) on 4 vCPUs (AMD EPYC), summing to 10 s.", "PBE+D3 relaxation, 2 runs (9 atoms): 6 s (60 k-points, 6 steps) and 6 s (36 k-points, 4 steps) on 4 vCPUs (AMD EPYC).", "PBE+D3 single point with band energies, 2 runs (9 atoms, 60 k-points): 2 s (bands at 21 k-points) and 4 s (bands at 52 k-points) on 4 vCPUs (AMD EPYC).", "s-dftd3, D3 dispersion energies at several volumes (9 atoms): 1 s on 4 vCPUs (Intel Xeon).", "Together these used 1.9 vCPU-minutes."]}}